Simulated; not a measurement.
{"formula": "BaNiPuO6", "space_group": "C2/c", "property": "relaxed structure and formation energy", "method": {"name": "r²SCAN+U (U = 2.4 eV on Ni and 1 eV on Pu)", "program": "dft", "known_error": "On 18 oxides and halides of Np and Pu in our tests, each left out of the fit of its elements' energies, it missed measured formation enthalpies by 0.04 eV per atom on average, but, partly against estimated enthalpies, it put some halides 0.05 to 0.27 too low."}, "notes": ["A learned potential took the relaxation's first steps, and DFT finished it. No distortion of lower symmetry was looked for, except any that an order of spins or orbitals brings, so the crystal may be unstable against one.", "The values with spin–orbit coupling rest on a further run, with no atom moved and the spins started along c. All the others leave it out.", "The hull is built from a list of measured and predicted phases of these elements, in the same method. Most of those were relaxed by a learned potential and then loosely by DFT, which in a few left the potential's cell as it was.", "The energies of the metals with a U, and of O₂, F₂ and Cl₂, each have a shift that is fitted to measured formation enthalpies.", "The density takes Pu's mass number as 244.", "A label such as O1 counts that element's sites, in the structure's order.", "The formation energy is relative to bcc Ba, Ni's fitted energy, Pu's fitted energy and O₂'s fitted energy.", "Our list of phases has no other structure of this formula, so none was compared.", "The moments on plutonium are the spins alone, without the orbital moment, which opposes the spin and is usually as large or larger. The real moments on plutonium, and their order, may be quite different, or they may vanish.", "Plutonium has no stable isotope, so this crystal is radioactive.", "Its gap is called direct or indirect in the zone of the magnetic cell, which is twice as large as the crystal's primitive cell and folds its bands.", "The formation energy isn't corrected for spin–orbit coupling.", "In our tests on oxides, the gap in r²SCAN with a U missed measured ones by 0.5 eV on average, and was about as often too wide as too narrow.", "r²SCAN+U can choose the wrong magnetic order, or give one to a crystal that really has none."], "caution": "Some of these results are doubtful; see the notes after them.", "structure": {"cell": {"a": 5.34, "b": 8.838, "c": 11.793, "beta": 91.97}, "sites": [["Ba", "4a", 0, 0, 0], ["Ni", "4e", 0, 0.3204, 0.25], ["Pu", "4e", 0, 0.6556, 0.25], ["O", "8f", 0.1232, 0.4805, 0.3445], ["O", "8f", 0.1704, 0.1997, 0.8495], ["O", "8f", 0.1747, 0.1753, 0.339]], "relaxed_in": "r²SCAN+U (U = 2.4 eV on Ni and 1 eV on Pu)", "before_relaxation": {"source": "a calculated one from the Alexandria database", "space_group": "P-31c", "cell": {"a": 5.38, "c": 11.684}, "sites": [["Ba", "2b", 0, 0, 0], ["Ni", "2c", "1/3", "2/3", 0.25], ["Pu", "2d", "2/3", "1/3", 0.25], ["O", "12i", 0.0136, 0.386, 0.6527]]}}, "values": {"formation_energy_eV_per_atom": -2.139, "energy_above_hull_meV_per_atom": 136, "band_gap_eV": 1.13, "gap_is_direct": true, "least_direct_gap_eV": 1.13, "density_g_per_cm3": 6.4, "volume_Å3_per_atom": 15.45, "magnetic_order": "antiferromagnetic", "kind_of_order_is_decided_in_this_method": true, "net_moment_μB_per_formula_unit": 0.0, "band_gap_with_spin_orbit_eV": 1.05, "dimensions_of_bonding": 3, "is_polar": false, "nearest_neighbours_Å": {"Ni–O": 1.88, "Pu–O": 1.94, "Ba–O": 2.65}, "neighbours": {"Ba": "6 O (2 at 2.65 and 4 at 2.68 Å) [BaO₆ octahedron, angles 77 to 103°; 2 more O at 3.62 Å]", "Ni": "6 O (2 at 1.88, 2 at 1.90 and 2 at 2.16 Å) [NiO₆ octahedron, uneven bonds, angles 81 to 96°]", "Pu": "6 O (2 at 1.94, 2 at 2.00 and 2 at 2.07 Å) [PuO₆ octahedron, angles 79 to 98°]", "O1": "1 Ni at 1.90 Å, 1 Pu at 2.00 Å and 1 Ba at 2.68 Å", "O2": "1 Pu at 1.94 Å, 1 Ni at 2.16 Å and 1 Ba at 2.68 Å", "O3": "1 Ni at 1.88 Å, 1 Pu at 2.07 Å and 1 Ba at 2.65 Å"}, "shortest_distances_of_other_pairs_Å": {"Ni–Pu": 2.96}, "lowest_mixture_of_other_formulas": [{"formula": "BaPuO4", "space_group": "Pbcm", "share_of_atoms": 0.667, "formation_energy_eV_per_atom": -2.996, "structure_is_by_analogy": true}, {"formula": "Ni7O8", "space_group": "Fm-3m", "share_of_atoms": 0.238, "formation_energy_eV_per_atom": -1.166, "structure_is_from": "our own calculations"}, {"formula": "O2", "share_of_atoms": 0.095}], "energy_above_that_mixture_meV_per_atom": 136}, "notes_on_the_results": {"notes": ["The crystal's relaxation began in space group P-31c with 18 atoms in the primitive cell, and didn't keep that symmetry.", "Through its 6 O, Ba shares corners with 6 Ni and 6 Pu. Through its 6 O, Ni shares edges with 3 Pu, and corners with 6 Ba. Through its 6 O, Pu shares edges with 3 Ni, and corners with 6 Ba.", "Against the structure on which the magnetic orders were first compared, the lowest one's relaxation strains the crystal by up to 3.3% and shifts atoms by up to 0.17 Å.", "Occupations of the d and f shells' natural orbitals, out of 1 for each spin, with U = 2.4 eV on Ni and 1 eV on Pu: Ni, majority 1.00, 0.99 × 3, 0.61 and minority 0.99 × 3, 0.38, 0.23; Pu, majority 0.99, 0.54 × 2, 0.49, 0.22 × 2, 0.21 and minority 0.38, 0.37, 0.31, 0.21, 0.19, 0.17, 0.02. These 5f orbitals are found without spin–orbit coupling, which would mix them, so the real states are combinations of them.", "The electrons with a U may settle in several states, and this is the lowest that a search found in this cell."]}, "run_times": {"relaxation_and_ground_state": ["The learned potential PET-OMat, first guess at the structure, which DFT may not use (18 atoms): 8 s on 4 vCPUs (Intel Xeon).", "r²SCAN+U single point, 13 runs (18 atoms): from 16 s (147 k-points, light settings) to 96 s (48 k-points, spin-polarised) on 4 vCPUs, summing to 10 min.", "r²SCAN+U single point, 65 runs (spin-polarised): from 10 s (18 atoms, 147 k-points, light settings) to 7.1 min (72 atoms, 36 k-points) on 16 vCPUs, summing to 82 min.", "r²SCAN+U search for the lowest filling of the orbitals, 4 runs (spin-polarised, light settings): from 40 s (36 atoms, 6 k-points) to 1.7 min (18 atoms, 12 k-points) on 4 vCPUs, summing to 4.1 min.", "r²SCAN+U relaxation, 19 runs: from 27 s (18 atoms, 196 k-points, 6 steps) to 58 min (36 atoms, 64 k-points, spin-polarised, 19 steps) on 16 vCPUs, summing to 3.4 h.", "r²SCAN+U single point with band energies, 3 runs (36 atoms, spin-polarised): from 43 s (12 k-points, bands at 10 k-points) to 84 s (96 k-points, bands at 53 k-points) on 16 vCPUs, summing to 3.0 min.", "r²SCAN+U+SOC single point with band energies (36 atoms, 12 k-points, bands at 10 k-points): 6.0 min on 16 vCPUs (Intel Xeon).", "Together these used 80 vCPU-hours."]}}